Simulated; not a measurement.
{"formula": "CuHg2AlTe4", "space_group": "Pmn2_1", "property": "Pockels effect", "method": {"name": "r²SCAN perturbation theory for χ⁽²⁾, the Raman tensors and the Born charges, and r²SCAN+rVV10 finite displacements for the vibrations at Γ, in a clamped cell at 0 K and at low optical frequency", "program": "The DFT code, with our own scripts for combining those by Veithen, Gonze and Ghosez's formula", "known_error": "The error of these figures isn't known, since our tests against measurement counted no such run."}, "notes": ["Copper's filled 3d levels lie too high in r²SCAN, which often makes the gap far too narrow, so the electrons' response may be several times too large.", "If spin–orbit coupling, which this response leaves out, makes the real gap narrower than r²SCAN's is without it, the electrons' response is probably larger, and if it closes or inverts the gap these values don't hold.", "The remaining notes are on the crystal's structure and ground state.", "The ground state's two gaps alone don't show whether spin–orbit coupling has inverted the bands.", "r²SCAN+rVV10 puts Cu's and Ag's filled d levels too high, so such a compound's gap is typically 0.6 to 1.1 eV too narrow, and can close.", "With spin–orbit coupling a gap in r²SCAN+rVV10 is usually too narrow, unless the bands are inverted, so it needn't be nearer the real one than the gap without."], "caution": "Some of these results are doubtful; see the notes after them.", "values": {"largest_r_pm_per_V": null, "largest_n3r_pm_per_V": null, "largest_n3r_over_the_permittivity_along_the_field_pm_per_V": null}, "structure": {"cell": {"a": 8.758, "b": 7.67, "c": 7.291}, "sites": [["Cu", "2a", 0, 0.1577, 0], ["Hg", "4b", 0.2475, 0.3282, 0.4918], ["Al", "2a", 0, 0.8324, 0.4999], ["Te", "2a", 0, 0.1446, 0.6475], ["Te", "2a", 0, 0.8524, 0.1398], ["Te", "4b", 0.244, 0.3191, 0.1053]], "relaxed_in": "r²SCAN+rVV10", "starting_structure": "a calculated one from the Alexandria database"}, "ground_state": {"method": "r²SCAN+rVV10", "program": "dft", "energy_above_hull_meV_per_atom": 7, "magnetic_order": "none"}, "notes_on_the_results": {"notes": ["This run failed a check, so its figures are only in these notes, as calculated, and aren't given as values. In r²SCAN+rVV10 the least direct gap is only 0.52 eV, under our limit of 0.7 eV, below which a response of third order depends strongly on the gap, and may not be converged.", "The electrons' response keeps r²SCAN's own gap, which is about 0.5 eV on its k-mesh, though a mesh can miss the band edges. The cell is clamped, as above its acoustic resonances, so the part that a piezoelectric strain adds is left out.", "r in pm/V, with its electrons' and its ions' parts in brackets, and x, y and z along a, b and c: r₃₃ = +10.5 (+7.21, +3.29), r₂₃ = −5.90 (−3.16, −2.74), r₅₁ = −5.73 (−2.72, −3.00), r₄₂ = −3.75 (−3.17, −0.58), r₁₃ = −3.44 (−2.85, −0.59), and symmetry gives the rest.", "The largest coefficient for any polarisation of the light and direction of the field is 10.5 pm/V, for light polarised along c and a field along c. The clamped permittivity along that field is 15.8.", "Of that coefficient, taken as positive, the electrons give +7.21 pm/V and the ions +3.29. The ions' largest parts come from the vibrations at 52 cm⁻¹ (+2.02 pm/V, with its kinetic energy 46% on Te, 36% on Hg and 11% on Cu), 23 cm⁻¹ (+0.77 pm/V, with 62% on Hg and 33% on Te) and 127 cm⁻¹ (−0.58 pm/V, with 93% on Te).", "The electrons' refractive index n at low frequency is 3.214 for light polarised along a, 3.297 along b and 3.290 along c. A field E changes the refractive index n by −n³rE/2.", "The product n³r reaches 374 pm/V, for about the same light and field as r.", "The ratio of n³r to the clamped permittivity along the field reaches 23.7 pm/V, for about the same light and field as r."]}, "run_times": {"this_property": ["r²SCAN DFPT Raman tensors and χ⁽²⁾ with their ground state (16 atoms, 36 k-points, 392-point k-mesh for the density and further k-points of its own for the field's response): 2.3 h on 16 vCPUs (Intel Xeon).", "r²SCAN+rVV10 finite-difference Γ-point phonons with their ground state (16 atoms, 96 k-points): 8.4 min on 16 vCPUs (AMD EPYC).", "r²SCAN DFPT permittivity and Born charges with their ground state (16 atoms, 96 k-points, further k-points of its own for the field's response): 2.9 min on 16 vCPUs (AMD EPYC).", "Together these used 40 vCPU-hours."]}}